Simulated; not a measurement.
{"formula": "Cd3Se2S", "space_group": "Cc", "property": "Seebeck coefficient against doping and temperature", "of": {"carriers": "holes"}, "method": {"name": "Boltzmann equation at a constant relaxation time, on HSE06's bands with spin–orbit coupling, as our own script fitted them to its levels and r²SCAN's", "program": "The DFT code and BoltzTraP2 26.3.1", "known_error": "In our only tests with gaps over 1 eV in r²SCAN, on three oxides and TiCoSb, whose gaps reach 2.2 eV, it fell short of all 14 measured coefficients, typically by a third."}, "notes": ["BoltzTraP2 interpolated the bands from 185 k-points that symmetry leaves distinct, and misses further points near the edges by about 1 meV.", "Each mass is that of one parabolic band with as many holes and the same conductivity or Seebeck coefficient.", "The values without an axis are for grains of all orientations side by side. In so low a symmetry the axes are the conductivity's principal ones, which are found anew at each doping and temperature.", "While one sign of carrier conducts, the coefficient depends on how the relaxation time changes with energy, and not on its length. The second set of values has scattering in proportion to the density of states, which in doped crystals missed measurements by more, nearly always falling short, and sometimes had the wrong sign.", "Doping only moves the Fermi level in the static crystal's bands, which is crude at 10²¹ per cm³. Phonon drag and polarons are left out, and whether the crystal can be so doped or so heated isn't calculated.", "The remaining notes are on the crystal's structure and ground state.", "The gap in r²SCAN+rVV10 is typically 20 to 30% too narrow, by our tests."], "caution": "Some of these results are doubtful; see the notes after them.", "values": {"net_doping_per_cm3": [1e+18, 1e+19, 1e+20, 1e+21], "seebeck_coefficient_microvolt_per_K": {"300 K": [512, 317, 146, 49], "600 K": [621, 424, 236, 93], "900 K": [686, 488, 295, 129]}, "seebeck_coefficient_with_scattering_by_density_of_states_microvolt_per_K": {"300 K": [426, 239, 91, 17], "600 K": [542, 346, 165, 39], "900 K": [605, 408, 218, 65]}, "seebeck_coefficient_by_axis_microvolt_per_K": {"best conducting": {"300 K": [501, 308, 142, 50], "600 K": [617, 420, 234, 92], "900 K": [683, 485, 292, 127]}, "second": {"300 K": [519, 323, 149, 49], "600 K": [626, 429, 240, 98], "900 K": [692, 494, 300, 136]}, "third": {"300 K": [519, 324, 146, 48], "600 K": [621, 424, 234, 91], "900 K": [683, 485, 292, 125]}}, "conductivity_over_relaxation_time_1e18_per_ohm_m_s": {"300 K": [0.034, 0.34, 3.3, 28], "600 K": [0.031, 0.31, 3.1, 27], "900 K": [0.029, 0.29, 2.9, 25]}, "conductivity_over_relaxation_time_by_axis_1e18_per_ohm_m_s": {"best conducting": {"300 K": [0.041, 0.4, 3.7, 31], "600 K": [0.036, 0.35, 3.4, 30], "900 K": [0.032, 0.32, 3.2, 28]}, "second": {"300 K": [0.031, 0.31, 3.1, 27], "600 K": [0.03, 0.3, 2.9, 27], "900 K": [0.028, 0.28, 2.8, 26]}, "third": {"300 K": [0.031, 0.31, 3.0, 26], "600 K": [0.029, 0.29, 2.8, 25], "900 K": [0.027, 0.27, 2.6, 23]}}, "undoped_seebeck_coefficient_microvolt_per_K": {"900 K": -650}, "undoped_seebeck_coefficient_with_scattering_by_density_of_states_microvolt_per_K": {"900 K": -887}, "undoped_seebeck_coefficient_by_axis_microvolt_per_K": {"best conducting": {"900 K": -622}, "second": {"900 K": -658}, "third": {"900 K": -672}}, "undoped_conductivity_over_relaxation_time_1e18_per_ohm_m_s": {"900 K": 0.00025}, "undoped_conductivity_over_relaxation_time_by_axis_1e18_per_ohm_m_s": {"best conducting": {"900 K": 0.00026}, "second": {"900 K": 0.00025}, "third": {"900 K": 0.00025}}, "undoped_carriers_of_each_sign_per_cm3": {"900 K": 1200000000000000.0}, "fermi_level_below_the_valence_band_top_eV": {"300 K": [-0.08, -0.02, 0.06, 0.26], "600 K": [-0.23, -0.11, 0.02, 0.24], "900 K": [-0.41, -0.23, -0.04, 0.21]}, "conductivity_mass_in_electron_masses": {"300 K": [0.82, 0.82, 0.87, 1.0], "600 K": [0.9, 0.9, 0.92, 1.0], "900 K": [0.97, 0.97, 0.99, 1.1]}, "seebeck_mass_in_electron_masses": {"300 K": [1.2, 1.2, 1.3, 1.6], "600 K": [1.3, 1.4, 1.4, 1.7], "900 K": [1.5, 1.5, 1.5, 1.7]}, "highest_power_factor_over_relaxation_time_1e10_W_per_m_K2_s": {"300 K": 7.3, "600 K": 24, "900 K": 43}, "doping_at_that_power_factor_per_cm3": {"300 K": 3e+20, "600 K": 7e+20, "900 K": 9e+20}, "seebeck_coefficient_at_that_power_factor_microvolt_per_K": {"300 K": 87, "600 K": 110, "900 K": 136}, "with_a_coefficient_of_at_least_100_microvolt_per_K": {"highest_power_factor_over_relaxation_time_1e10_W_per_m_K2_s": {"300 K": 7.3}, "doping_at_that_power_factor_per_cm3": {"300 K": 2e+20}, "seebeck_coefficient_at_that_power_factor_microvolt_per_K": {"300 K": 100}}, "gap_of_these_bands_eV": 1.6}, "structure": {"cell": {"a": 7.366, "b": 12.766, "c": 7.362, "beta": 109.42}, "sites": [["Cd", "4a", 0, 0.0779, 0], ["Cd", "4a", 0.0025, 0.2439, 0.5121], ["Cd", "4a", 0.0154, 0.4163, 0.0131], ["Se", "4a", 0.3802, 0.084, 0.1332], ["Se", "4a", 0.3814, 0.2524, 0.6327], ["S", "4a", 0.3809, 0.4185, 0.1338]], "relaxed_in": "r²SCAN+rVV10", "starting_structure": "a calculated one from the Alexandria database"}, "ground_state": {"method": "r²SCAN+rVV10", "program": "dft", "energy_above_hull_meV_per_atom": 3, "magnetic_order": "none"}, "notes_on_the_results": {"notes": ["The bands are r²SCAN's, corrected by a fit to HSE06's own levels at 38 k-points. Near the edges the fit misses a point that is left out of it by about 4 meV, on average.", "The bands have a gap of 1.60 eV, against a gap of 1.13 eV in r²SCAN with spin–orbit coupling.", "Within 0.3 eV of their top, the valence bands have maxima at Γ (one valley) and at Γ (one valley, 0.02 eV lower).", "The undoped values hang on the gap, and the coefficient above all on the assumption that electrons and holes have the same relaxation time. At 900 K they hold only for a perfect crystal, since a real one's defects can outnumber so few carriers. At 900 K the coefficient can be tens of μV/K off, since the sums count no state over 18 kT from the Fermi level. At 300 and 600 K the gap is too wide for the sums to give them.", "The highest power factor is sought among the dopings of 10¹⁷ to 10²¹ per cm³ that give the coefficient the carriers' own sign, and leave the Fermi level within 0.5 eV of the gap. At 300 K its coefficient is under 100 μV/K in size, so the carriers' own conduction of heat would leave a poor thermoelectric."]}, "run_times": {"this_property": ["r²SCAN single point, 2 runs (12 atoms): 14 s (3×3×3 k-mesh) and 37 s (5×5×5 k-mesh) on 4 vCPUs (AMD EPYC).", "r²SCAN single point with band energies (12 atoms, 3×3×3 k-mesh, bands at 78 k-points): 16 s on 16 vCPUs (AMD EPYC).", "r²SCAN single point with band energies (12 atoms, 3×3×3 k-mesh, bands at 11 k-points): 18 s on 4 vCPUs (AMD EPYC).", "r²SCAN+SOC single point with band energies, 6 runs (12 atoms, 3×3×3 k-mesh): from 18 s (bands at 5 k-points) to 83 s (bands at 71 k-points) on 16 vCPUs, summing to 4.0 min.", "Gaussian-process model of a hybrid's correction to the bands, 3 runs: 2 to 3 s each on 4 vCPUs (AMD EPYC), summing to 7 s.", "HSE06+SOC single point with band energies, 5 runs (12 atoms, 18 k-points, bands at 6 k-points, light settings): 1.8 to 2.2 min each on 32 vCPUs, summing to 9.9 min.", "BoltzTraP2, band interpolation and Boltzmann transport (12 atoms, 14 bands, 185 irreducible k-points): 22 s on 4 vCPUs (AMD EPYC).", "BoltzTraP2, band interpolation and search for valleys (12 atoms, 14 bands, 185 irreducible k-points): 14 s on 4 vCPUs (AMD EPYC).", "Together these used 6.5 vCPU-hours."]}}